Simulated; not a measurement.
{"title": "On α-AlF₃(01-12) with one added AlF₃ unit, one Al atom takes 3 OiPr in exchange for the surface's halide", "sort": "ligand exchange", "process": "A model of a step in thermal atomic layer etching. Materials and reagents are varied systematically, so this pair needn't be a known or workable etch.", "surface": "α-AlF₃(01-12) with one added AlF₃ unit. The reacting atom is the added Al. It starts with 5 F as neighbours, of which 1 F is terminal.", "notation": "Each energy is that of its equation's right side less the left, so it's negative where energy is released. What isn't in square brackets is a gas. OiPr is isopropoxide.", "series": [{"series": "On fluorides and fluorinated surfaces, a metal atom takes 3 OiPr in exchange for the surface's halide", "what_changes": "the surface", "here": "α-AlF₃(01-12) with one added AlF₃ unit"}, {"series": "On surfaces of AlF₃, a metal atom takes 3 OiPr in exchange for the surface's halide", "what_changes": "the face or the site", "here": "α-AlF₃(01-12) with one added AlF₃ unit"}, {"series": "On α-AlF₃(01-12) with one added AlF₃ unit, one Al atom takes 3 of an anionic ligand in exchange for the surface's halide", "what_changes": "the ligand", "here": "OiPr"}, {"series": "On α-AlF₃(01-12) with one added AlF₃ unit, one Al atom takes one OiPr after another", "what_changes": "their number", "here": 3}, {"series": "On fluorides and fluorinated surfaces, a metal atom takes as many OiPr as its valence", "what_changes": "the surface", "here": "α-AlF₃(01-12) with one added AlF₃ unit"}], "method": {"slab": "The slab was cut from the crystal, at r²SCAN+rVV10's lattice, as a stoichiometric and nonpolar one whose ending the learned potential PET-MAD chose. Both its sides were relaxed in r²SCAN+rVV10 before its lowest atoms were held. One formula unit was then put on top, in the lowest place that the potential found, as a model of a rough surface. For this record DFT relaxed all but the 56 held atoms of the slab's 196 (Al₄₉F₁₄₇), in a periodic cell of 13.87 by 13.87 Å at 88° (1.92 nm²) that is 32.5 Å high.", "dft": "Plane-wave PAW DFT in our DFT code, with a cutoff of 570 eV (around which the plane waves fade out), the Γ point alone, Gaussian smearing of 0.02 eV and a dipole correction. Each gas is one molecule in a box, at the same cutoff. Structures were converged on r²SCAN+rVV10's own forces, to 0.03 eV/Å unless a doubt says otherwise, by our optimiser, in which a learned potential only chooses the next point. Each energy is then a single point with a search for lower electronic states, magnetic ones included. The values in HSE06-D3(BJ), rev-vdW-DF2, RPBE and ωB97M-V are such single points on r²SCAN+rVV10's structures, and not those methods' own minima or saddles. RPBE has no dispersion term, so can put a state that dispersion binds, as it does a large adsorbed molecule, far too high.", "search": "Each changed surface was searched with the potential PET-MAD-S 1.6, learned from r²SCAN without spin, with D3(BJ) added, in 480 to 528 relaxations from random starts, short hot dynamics, ligands placed anew and hops of anions. Only forms in which every ligand is whole and bonded to the reacting atom, and no other metal atom has moved by over 1.6 Å, were counted. Those counts include a deeper search, from new starts and with more moves of anions, for the surface with 2 OiPr on its Al atom and 2 F fewer, the surface with 3 OiPr on its Al atom and 3 F fewer and the surface without its Al atom and 3 F. The vacancy was also searched without the limit on moves, which gained 0.1 eV at most. Molecules' shapes and spins were searched with the learned potential OrbMol-v2. DFT relaxed the lowest one or few of each, and its own lowest is given. A lower form may exist.", "crystal": "The bulk crystal is AlF₃ in the space group R-3c, relaxed in r²SCAN+rVV10, with a 5×5×5 mesh of k-points."}, "known_errors": ["This sort missed our check against the temperatures at which chlorosilanes and TiCl₄ begin to etch fluoride powders, which tests only an order. Over 17 cases, the energy of an atom's whole removal from one flat face in r²SCAN+rVV10 put 28 of 38 like pairs (74%) in the measured order, where the mark was 75% and chance gives 50%. Those cases rest on seven slabs, and no other ligand or sort of surface was tested.", "A search with twice the effort and another seed led DFT to a form of one of the changed surfaces over 0.1 eV lower in 11 of 46 repeated cases (by up to 1.33 eV). Those repeats were made without any deeper search. On halides, slabs with 1.5 to 2.1 times the atoms changed 12 cases' energies by 0.076 eV on average (2.1% of their mean size), and by at most 0.22. VASP, on the same structures and where it found the same total moments, changed 26 cases' energies by 0.035 eV on average (1.3% of their mean size), and by at most 0.18. A finer k-mesh changed 24 cases' energies by 0.007 eV on average (0.2% of their mean size), and by at most 0.08.", "With two or more ligands on the atom, one search alone can miss a far lower form. ", "Molecules and crystals passed our check of the changes between like cases, against measured or tabulated enthalpies, which include the vibrations that these energies lack. r²SCAN+rVV10's mean errors, with their shares of the enthalpies' mean size, were 0.17 eV (5%) for 19 sublimations of halides, 0.10 eV (9%) for 13 gaseous dimers and adducts, 0.31 eV (33%) for 9 gas reactions that each exchange two to four F for Cl (half of it from InF₃ alone) and 0.33 eV (35%) for 4 reactions that form gaseous acetylacetonates. In the first two groups its values mostly lie above the enthalpies. On r²SCAN+rVV10's structures the four shares were 4, 8, 50 and 52% in HSE06-D3(BJ); 11, 10, 39 and 46% in rev-vdW-DF2; 43, 42, 41 and 53% in RPBE; 4, 5, 35 and 24% in ωB97M-V.", "Energies are electronic ones, extrapolated to no smearing, with no zero-point, thermal or entropy terms and no spin–orbit coupling. They hold for this slab and coverage, and the slab's size wasn't varied for this case.", "These are differences between minima. No barrier was calculated, nor any decomposition of the ligands, and each gas is the one written molecule, though some would condense or form larger ones."], "values": [{"quantity": "energy to take up the last ligand from its acid", "definition": "[the surface with 2 OiPr on its Al atom and 2 F fewer] + iPrOH → [the surface with 3 OiPr on its Al atom and 3 F fewer] + HF", "eV": {"r²SCAN+rVV10": 0.29, "HSE06-D3(BJ)": 0.25, "rev-vdW-DF2": 0.29, "RPBE": 1.09, "ωB97M-V": 0.19}, "agreement": "The 4 methods with dispersion agree on the sign, and span 0.10 eV, or 34% of r²SCAN+rVV10's value. RPBE, without dispersion, has the same sign as r²SCAN+rVV10."}, {"quantity": "energy for the atom to leave with its ligands", "definition": "[the surface with 3 OiPr on its Al atom and 3 F fewer] → [the surface without its Al atom and 3 F] + Al(OiPr)₃", "eV": {"r²SCAN+rVV10": 4.95, "HSE06-D3(BJ)": 4.59, "rev-vdW-DF2": 4.2, "RPBE": 1.34, "ωB97M-V": 4.94}, "agreement": "The 4 methods with dispersion agree on the sign, and span 0.75 eV, or 15% of r²SCAN+rVV10's value. RPBE, without dispersion, has the same sign as r²SCAN+rVV10."}, {"quantity": "energy for the atom to leave as its plain halide", "definition": "[the starting surface] → [the surface without its Al atom and 3 F] + AlF₃", "eV": {"r²SCAN+rVV10": 3.51, "HSE06-D3(BJ)": 3.19, "rev-vdW-DF2": 2.85, "RPBE": 1.82, "ωB97M-V": 3.32}, "agreement": "The 4 methods with dispersion agree on the sign, and span 0.66 eV, or 19% of r²SCAN+rVV10's value. RPBE, without dispersion, has the same sign as r²SCAN+rVV10."}, {"quantity": "energy of the whole removal from this site", "definition": "[the starting surface] + 3 iPrOH → [the surface without its Al atom and 3 F] + Al(OiPr)₃ + 3 HF", "eV": {"r²SCAN+rVV10": 5.0, "HSE06-D3(BJ)": 4.58, "rev-vdW-DF2": 4.28, "RPBE": 3.57, "ωB97M-V": 4.73}, "agreement": "The 4 methods with dispersion agree on the sign, and span 0.72 eV, or 14% of r²SCAN+rVV10's value. RPBE, without dispersion, has the same sign as r²SCAN+rVV10."}, {"quantity": "energy of the whole removal from the bulk crystal", "definition": "[one Al atom's share of the bulk crystal] + 3 iPrOH → Al(OiPr)₃ + 3 HF", "eV": {"r²SCAN+rVV10": 4.92, "HSE06-D3(BJ)": 4.52, "rev-vdW-DF2": 4.25, "RPBE": 3.57, "ωB97M-V": 4.67}, "agreement": "The 4 methods with dispersion agree on the sign, and span 0.67 eV, or 14% of r²SCAN+rVV10's value. RPBE, without dispersion, has the same sign as r²SCAN+rVV10."}], "states": {"about": "All of these are r²SCAN+rVV10's, unless a key names another method. An atom's number is its place in the cell, and a bonded neighbour is any atom within about 1.3 times the sum of the covalent radii. A slab's gap and edges are those of the whole thin slab at its k-points, surface states and underside included, so they aren't the material's own. Where a molecule has no bound empty level, its LUMO is a state of its box. The dipole is the whole cell's, and is positive where its positive end is on top. Numbers differ from state to state. Positions are those of the reacting atom, its ligands and their bonded neighbours, or of the atoms around a vacancy, with the vacuum along +z.", "each": [{"state": "the starting surface", "formula": "Al₄₉F₁₄₇", "bonded_neighbours_Å": {"Al193": "F195 1.63, F181 1.83, F196 1.84, F194 1.84, F183 1.85"}, "bonds_that_tie_it_to_the_surface_Å": {"Al193": [1.83, 1.84, 1.84, 1.85]}, "bader_charges_e": {"Al193": 2.64}, "gap_eV": {"r²SCAN+rVV10": 6.67, "HSE06-D3(BJ)": 8.11}, "band_edges_from_the_vacuum_eV": {"r²SCAN+rVV10": {"highest_filled": -9.94, "lowest_empty": -3.27}, "HSE06-D3(BJ)": {"highest_filled": -11.13, "lowest_empty": -3.02}}, "dipole_e_Å": 0.18, "positions_Å": "F181 3.50 0.83 16.38; F183 1.04 3.36 16.57; Al193 2.30 2.06 16.99; F194 1.07 0.82 16.41; F195 2.34 2.02 18.61; F196 3.59 3.25 16.41"}, {"state": "the surface with 2 OiPr on its Al atom and 2 F fewer", "formula": "Al₄₉C₆H₁₄O₂F₁₄₅", "other_starts_relaxed_by_dft_lie_higher_by_eV": [0.13, 0.13, 0.22], "bonded_neighbours_Å": {"Al193": "F175 1.65, F181 1.87, F194 1.92, O195 1.88, O206 1.90"}, "bonds_that_tie_it_to_the_surface_Å": {"Al193": [1.87, 1.92]}, "ligands'_bonds_to_metal_atoms_Å": ["OiPr: O195–Al34 1.84, O195–Al193 1.88", "OiPr: O206–Al45 1.82, O206–Al193 1.90"], "rise_from_its_starting_place_Å": -0.06, "bader_charges_e": {"Al193": 2.62, "O195": -1.44, "O206": -1.44, "sum over the ligands": -1.62}, "gap_eV": {"r²SCAN+rVV10": 5.41, "HSE06-D3(BJ)": 6.53}, "dipole_e_Å": 0.96}, {"state": "the surface with 3 OiPr on its Al atom and 3 F fewer", "formula": "Al₄₉C₉H₂₁O₃F₁₄₄", "other_starts_relaxed_by_dft_lie_higher_by_eV": [0.0, 0.0, 0.12], "bonded_neighbours_Å": {"Al192": "F193 1.66, F180 1.92, O194 1.91, O205 1.93, O216 1.93"}, "bonds_that_tie_it_to_the_surface_Å": {"Al192": [1.92]}, "ligands'_bonds_to_metal_atoms_Å": ["OiPr: O194–Al34 1.83, O194–Al192 1.91", "OiPr: O205–Al47 1.84, O205–Al192 1.93", "OiPr: O216–Al45 1.81, O216–Al192 1.93"], "rise_from_its_starting_place_Å": -0.05, "bader_charges_e": {"Al192": 2.61, "O194": -1.43, "O205": -1.43, "O216": -1.44, "sum over the ligands": -2.45}, "gap_eV": {"r²SCAN+rVV10": 5.24, "HSE06-D3(BJ)": 6.37}, "band_edges_from_the_vacuum_eV": {"r²SCAN+rVV10": {"highest_filled": -7.51, "lowest_empty": -2.27}, "HSE06-D3(BJ)": {"highest_filled": -8.39, "lowest_empty": -2.01}}, "dipole_e_Å": 1.24, "positions_Å": "Al34 3.98 3.78 14.77; Al45 0.53 3.81 14.87; Al47 0.44 0.42 14.79; F180 3.49 0.91 16.36; Al192 2.22 2.23 16.94; F193 2.29 2.14 18.60; O194 3.67 3.40 16.54; C195 4.58 3.93 17.57; C196 5.31 2.80 18.27; C197 3.82 4.85 18.51; H198 5.31 4.53 17.03; H199 5.80 2.16 17.54; H200 4.63 2.20 18.87; H201 6.08 3.22 18.91; H202 3.05 4.31 19.05; H203 3.39 5.69 17.96; H204 4.52 5.26 19.24; O205 0.99 0.82 16.51; C206 0.60 -0.18 17.55; C207 -0.28 0.45 18.60; C208 1.81 -0.89 18.12; H209 0.00 -0.92 17.02; H210 -1.20 0.84 18.16; H211 0.24 1.23 19.16; H212 -0.57 -0.33 19.31; H213 2.44 -0.21 18.70; H214 2.41 -1.34 17.33; H215 1.46 -1.69 18.76; O216 0.85 3.56 16.64; C217 0.02 3.99 17.77; C218 0.16 5.48 17.98; C219 -1.44 3.57 17.60; H220 0.44 3.46 18.63; H221 -0.35 6.03 17.19; H222 -0.33 5.76 18.92; H223 1.20 5.78 18.04; H224 -1.54 2.62 17.09; H225 -1.91 3.46 18.58; H226 -2.01 4.35 17.09"}, {"state": "iPrOH", "formula": "C₃H₈O", "bonded_neighbours_Å": {"H1": "O2 0.96"}, "bader_charges_e": {"H1": 0.55, "O2": -1.11}}, {"state": "HF", "formula": "HF", "bonded_neighbours_Å": {"H1": "F2 0.92"}, "bader_charges_e": {"H1": 0.72, "F2": -0.72}}, {"state": "the surface without its Al atom and 3 F", "formula": "Al₄₈F₁₄₄", "bonded_neighbours_Å": {"F180": "Al35 1.66", "F192": "Al45 1.66", "Al45": "F192 1.66, F173 1.84, F169 1.84, F182 1.85, F174 1.86, F168 1.90", "Al34": "F150 1.73, F173 1.76, F149 1.76, F148 1.76, F152 1.76", "Al47": "F146 1.73, F65 1.75, F169 1.76, F145 1.76, F175 1.76", "F182": "Al16 1.76, Al45 1.85", "Al16": "F101 1.73, F102 1.75, F100 1.76, F182 1.76, F103 1.76"}, "gap_eV": {"r²SCAN+rVV10": 6.76, "HSE06-D3(BJ)": 8.2}, "dipole_e_Å": 0.0, "positions_Å": "Al16 -2.95 3.88 14.53; Al34 3.98 3.88 14.53; Al45 0.55 3.86 14.92; Al47 0.38 0.41 14.53; F180 3.59 0.81 16.50; F182 -1.21 4.09 14.41; F192 0.24 4.27 16.49"}, {"state": "Al(OiPr)₃", "formula": "AlC₉H₂₁O₃", "other_starts_relaxed_by_dft_lie_higher_by_eV": [0.05], "bonded_neighbours_Å": {"Al1": "O2 1.68, O13 1.68, O24 1.68"}, "bader_charges_e": {"Al1": 2.54, "O2": -1.43, "O13": -1.43, "O24": -1.43}, "homo_lumo_gap_eV": {"r²SCAN+rVV10": 5.94, "HSE06-D3(BJ)": 6.66}, "positions_Å": "Al1 8.80 9.71 10.38; O2 8.07 8.56 9.39; C3 7.80 8.52 7.99; C4 7.04 7.24 7.70; C5 9.10 8.61 7.20; H6 7.17 9.37 7.73; H7 7.66 6.37 7.95; H8 6.13 7.19 8.29; H9 6.78 7.17 6.64; H10 9.75 7.77 7.46; H11 8.90 8.58 6.13; H12 9.62 9.54 7.43; O13 9.27 11.19 9.74; C14 9.89 12.34 10.32; C15 11.27 11.98 10.84; C16 9.00 12.93 11.40; H17 10.00 13.07 9.50; H18 11.88 11.54 10.05; H19 11.18 11.25 11.66; H20 11.78 12.86 11.23; H21 8.89 12.22 12.22; H22 8.02 13.17 11.00; H23 9.44 13.85 11.80; O24 9.02 9.37 12.01; C25 8.79 8.19 12.78; C26 9.05 8.51 14.24; C27 9.68 7.06 12.28; H28 7.74 7.89 12.66; H29 8.41 9.34 14.56; H30 10.09 8.82 14.37; H31 8.85 7.65 14.87; H32 10.73 7.35 12.37; H33 9.47 6.84 11.23; H34 9.52 6.15 12.86"}, {"state": "AlF₃", "formula": "AlF₃", "bonded_neighbours_Å": {"Al1": "F4 1.63, F3 1.63, F2 1.63"}, "bader_charges_e": {"Al1": 2.6, "F4": -0.87}}]}, "run_times": ["r²SCAN+rVV10 relaxation in our DFT code, with the learned potential PET-MAD choosing the steps, 11 runs (192 to 226 atoms): 95 to 819 s each on 16 vCPUs (AMD EPYC, Intel Xeon).", "r²SCAN+rVV10 single point in our DFT code, with a search for lower electronic states, 11 runs (192 to 226 atoms): 101 to 235 s each on 16 vCPUs (AMD EPYC, Intel Xeon, Intel Xeon 6975P-C).", "search for low forms with the learned potential PET-MAD and D3(BJ), 9 runs (192 to 226 atoms): 2,385 to 7,269 s each on 16 vCPUs (AMD EPYC, Intel Xeon).", "search for low forms with the learned potential PET-MAD and D3(BJ) (196 atoms): 4,768 s on 32 vCPUs (AMD EPYC).", "rev-vdW-DF2 single point in our DFT code, with a search for lower electronic states, 5 runs (192 to 226 atoms): 75 to 161 s each on 16 vCPUs (AMD EPYC, Intel Xeon).", "RPBE single point in our DFT code, with a search for lower electronic states, 5 runs (192 to 226 atoms): 63 to 120 s each on 16 vCPUs (AMD EPYC, AMD EPYC 9755, Intel Xeon).", "HSE06-D3(BJ) single point in our DFT code, with a search for lower electronic states (196 atoms): 17 s on one H200.", "ωB97M-V single point in our DFT code, with a search for lower electronic states (196 atoms): 52 s on one H200.", "HSE06-D3(BJ) single point in our DFT code, with a search for lower electronic states, 3 runs (192 to 216 atoms): 418 to 932 s each on 16 vCPUs (AMD EPYC, Intel Xeon 6975P-C).", "a run of our DFT code that needed more memory (216 atoms): 1,106 s on 16 vCPUs (AMD EPYC 9755).", "ωB97M-V single point in our DFT code, with a search for lower electronic states, 2 runs (216 to 226 atoms): 56 to 66 s each on one H100.", "HSE06-D3(BJ) single point in our DFT code, with a search for lower electronic states (226 atoms): 25 s on one H100.", "search for a molecule's low forms with the learned potential OrbMol-v2, 4 runs (2 to 34 atoms): 16 to 201 s each on 8 vCPUs (AMD EPYC).", "r²SCAN+rVV10 relaxation of a molecule in our DFT code, with the learned potential OrbMol-v2 choosing the steps, 5 runs (2 to 34 atoms): 12 to 77 s each on 16 vCPUs (AMD EPYC, Intel Xeon).", "r²SCAN+rVV10 single point of a molecule in our DFT code, with a search for lower electronic states, 3 runs (2 to 12 atoms): 29 to 40 s each on 8 vCPUs (AMD EPYC).", "rev-vdW-DF2 single point of a molecule in our DFT code, with a search for lower electronic states, 3 runs (2 to 12 atoms): 18 to 24 s each on 8 vCPUs (AMD EPYC).", "RPBE single point of a molecule in our DFT code, with a search for lower electronic states, 3 runs (2 to 12 atoms): 9 to 14 s each on 8 vCPUs (AMD EPYC).", "HSE06-D3(BJ) single point of a molecule in our DFT code, with a search for lower electronic states, 3 runs (2 to 12 atoms): 19 to 32 s each on 8 vCPUs (AMD EPYC).", "a run of our DFT code that needed more memory (12 atoms): 41 s on 8 vCPUs (AMD EPYC).", "ωB97M-V single point of a molecule in our DFT code, with a search for lower electronic states (12 atoms): 16 s on one H200.", "ωB97M-V single point of a molecule in our DFT code, with a search for lower electronic states, 2 runs (2 to 4 atoms): 63 to 66 s each on 8 vCPUs (AMD EPYC).", "ωB97M-V single point in our DFT code, with a search for lower electronic states, 2 runs (192 atoms): 1,727 to 2,219 s each on 16 vCPUs (AMD EPYC).", "r²SCAN+rVV10 single point of a molecule in our DFT code, with a search for lower electronic states, 2 runs (34 atoms): 71 to 167 s each on 16 vCPUs (Intel Xeon).", "rev-vdW-DF2 single point of a molecule in our DFT code, with a search for lower electronic states (34 atoms): 33 s on 16 vCPUs (AMD EPYC).", "RPBE single point of a molecule in our DFT code, with a search for lower electronic states (34 atoms): 25 s on 16 vCPUs (AMD EPYC).", "HSE06-D3(BJ) single point of a molecule in our DFT code, with a search for lower electronic states (34 atoms): 96 s on 16 vCPUs (Intel Xeon).", "ωB97M-V single point of a molecule in our DFT code, with a search for lower electronic states (34 atoms): 378 s on 16 vCPUs (Intel Xeon 6975P-C).", "r²SCAN+rVV10 single point of the bulk crystal in our DFT code, with a search for lower electronic states (8 atoms): 4 s on 16 vCPUs (AMD EPYC).", "rev-vdW-DF2 single point of the bulk crystal in our DFT code, with a search for lower electronic states (8 atoms): 4 s on 16 vCPUs (AMD EPYC).", "RPBE single point of the bulk crystal in our DFT code, with a search for lower electronic states (8 atoms): 3 s on 16 vCPUs (AMD EPYC).", "HSE06-D3(BJ) single point of the bulk crystal in our DFT code, with a search for lower electronic states (8 atoms): 42 s on 16 vCPUs (AMD EPYC).", "ωB97M-V single point of the bulk crystal in our DFT code, with a search for lower electronic states (8 atoms): 23 s on one H200."]}